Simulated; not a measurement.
{"fragment": "Sc(N(CH3)2)3", "formula": "ScC6H18N3", "covered_by": "Sc*, 21 in the cell, or 10.3 a nm²", "face": "Al₃Sc(111)", "about": "Part of a network of reactions for the thermal atomic layer deposition of Al3Sc on itself. The slab was cut from the crystal at rev-vdW-DF2's lattice (a = 4.094 Å), and is 7.3 Å thick, with its lowest 50% of atoms held and Al and Sc outermost. In rev-vdW-DF2 it had the lowest surface energy of 9 endings of 5 low-index faces that aren't polar, each in its smallest cell, at chemical potentials midway between those of the film's equilibria with its two neighbouring solids. In rev-vdW-DF2's tests of this slab with Cl, CO and an adatom, a finer k-mesh than the energies' moved an energy of adsorption by up to 0.03 eV (2.3%), a wider cell (where the site was the same) by 0.04 eV (2.8%), and more held layers by 0.11 eV (7.6%), where the percentages are of those energies' mean size.", "method": "Plane-wave PAW DFT in our DFT code. rev-vdW-DF2 made the structures and vibrations, from starts that learned potentials proposed, and r²SCAN+rVV10, optB88-vdW and RPBE are single points on those structures. optB88-vdW is close kin to rev-vdW-DF2, so their agreement shows little. RPBE has no dispersion, so it binds large fragments too weakly, to the slab and to each other. A star marks what is adsorbed. Energies are electronic, with no zero-point energy unless they say so. PET-MAD ran with D3 dispersion. The slab is Al84Sc28, with its lowest 56 atoms held, in a cell of 2.03 nm² by 27.5 Å, with a dipole correction. Its k-mesh is 2×2 shifted for structures and 2×2 shifted for energies, which are extrapolated from a Gaussian smearing of 0.2 eV. Each energy had a search for lower electronic states. rev-vdW-DF2's also tested for a magnet, and the other methods have spin only where it found one. But r²SCAN+rVV10, which favours magnets, was tried with spin on this layer in any case. In a bond or a structure the slab's atoms are marked (s) and the layer's (l), and z is from the slab's highest atom under the layer alone. Atoms count as bonded within 1.22 times the sum of their covalent radii plus 0.1 Å, and hollows of different stacking aren't told apart. Wavenumbers are with the slab held still, so by the reduced mass the stretch of a bond to one of its atoms is too low, by up to about half where that atom is much the lighter. The layer is held still too, so the stretch of a heavy atom's bond to one of its light atoms can be several times too low. The layer serves as the surface. Its atoms stay near their places in the lowest arrangement found in which all touch the slab, and none of the slab's moves by over about 1.8 Å. Each energy is taken against that layer alone. Whatever the equation names is added to the whole layer. Whether such a layer would form, or last at a process's temperature, isn't tested here.", "the_layer_alone_in_rev-vdW-DF2": {"copies_by_their_bonds": {"Sc to 3 Al": 14, "Sc to 1 Sc": 7}, "contacts_of_bonding_length_between_copies": {"Sc–Sc": 63}}, "known_errors": ["Against 9 binding energies of H, O and small molecules on Ru, Rh and Ir, derived from measurements, the mean absolute error was 0.33 eV (29% of the mean size) in rev-vdW-DF2, 0.49 (43%) in r²SCAN+rVV10, 0.33 (29%) in optB88-vdW and 0.29 (25%) in RPBE. In rev-vdW-DF2, all of them were too strong. RPBE's error is mostly that of NH₃ and two alkanes, which it binds too weakly or not at all. In rev-vdW-DF2, 7 differences between them of over 0.2 eV (0.61 on average) were 25% off, and 100% had the right sign. So rev-vdW-DF2 missed our pass mark (0.2 eV and 25%, with differences under 50% off and 85% right in sign). Trends between faces are barely tested. No measured case had a halogen, a precursor or a large ligand, or was on Mo or a compound.", "In all 26 whole reactions that were checked against tabulated enthalpies (of metal halides, carbonyls and RuO₄), all four methods put the way from the gaseous precursor to the film too far uphill, by a mean 1.6 to 1.9 eV a molecule (47% to 57% of the mean size). Their spread doesn't show this error, and how it's shared among the steps is unknown.", "That check is of clean faces. Among spectators only two values were checked, water's binding among O on Ru and CO's barrier to burning among O on Rh (with 0.44 of a layer, against the measured 0.5), and the mean absolute error was 0.18 eV (20% of the mean size) in rev-vdW-DF2, 0.33 (37%) in r²SCAN+rVV10, 0.18 (21%) in optB88-vdW and 0.27 (30%) in RPBE. These are too few for a pass.", "A lower arrangement may exist. A fragment that is no step's reactant has seldom had such a start.", "Of 161 random states and tops on covered faces, a search twice as long from another seed found one lower by over 0.1 eV for 29 (18%), by 1.12 eV at most, and only a higher one for 25. It found one for 1 of the 2 that had none.", "In 14 random cases with no spin in the narrower cells, VASP's r²SCAN+rVV10 gave the saddles' heights over their two ends within 0.008 eV of this program's on average (1.0% of their mean size), and 0.04 eV at worst."], "search": "The learned potential PET-MAD relaxed 112 starts, and then 96 changes to the lowest. The starts brought the free molecule down onto the layer, and as that could bond its centre to the surface, 72 more were docked. Another learned potential relaxed the lowest again, with more starts. DFT relaxed 4 of the proposed structures.", "reaction": "Sc(N(CH3)2)3(g) → Sc(N(CH3)2)3*", "its_energy_eV": {"covered": {"rev-vdW-DF2": -4.55, "r²SCAN+rVV10": -4.98, "optB88-vdW": -4.71, "RPBE": -3.11, "range": "1.87 eV, 43% of their mean size (0.43 eV without RPBE)", "signs": "agree"}, "clean": {"rev-vdW-DF2": -2.76, "r²SCAN+rVV10": -2.94, "optB88-vdW": -2.93, "RPBE": -0.75}}, "rise_from_the_clean_face_eV": {"rev-vdW-DF2": -1.79, "r²SCAN+rVV10": -2.05, "optB88-vdW": -1.78, "RPBE": -2.37, "range": "0.59 eV, 30% of their mean size (0.27 eV without RPBE)", "signs": "agree"}, "in_rev-vdW-DF2": {"bonded": "Sc to 4 Sc; N to 1 Sc (×3)", "bonded_on_the_clean_face": "Sc to 3 Al and 3 Sc; N to 1 Sc (×3)", "bonds_to_the_slab_Å": {"Sc1–Sc(l)": [3.0, 3.31, 3.31, 3.31], "N6–Sc(l)": [2.19], "N15–Sc(l)": [2.19], "N24–Sc(l)": [2.19]}, "own_bonds_Å": {"Sc1–N6": 2.23, "C2–N6": 1.47, "N6–C7": 1.47, "Sc1–N15": 2.23, "C11–N15": 1.47, "N15–C16": 1.47, "Sc1–N24": 2.23, "C20–N24": 1.47, "N24–C25": 1.47}, "bader_charge_e": -0.86, "bader_charges_e": {"Sc1": 1.35, "C2": 0.28, "N6": -1.22, "C7": 0.28, "C11": 0.28, "N15": -1.22, "C16": 0.28, "C20": 0.28, "N24": -1.22, "C25": 0.28}, "work_function_eV": {"the_layer_alone": 3.72, "with_it": 3.1}, "wavenumbers_cm-1": "42 62 64 68 73 73 105 106 119 136 149 151 160 161 164 196 196 215 225 246 247 250 285 286 338 338 347 454 455 461 862 863 869 1020 1023 1023 1063 1066 1066 1083 1086 1086 1117 1117 1119 1186 1186 1190 1377 1380 1381 1398 1401 1401 1407 1409 1409 1429 1429 1433 1440 1441 1442 1453 1454 1460 2837 2838 2840 2851 2852 2854 2889 2891 2893 2898 2900 2901 2942 2942 2943 2976 2977 2978", "structure_Å": "Sc1 0.00 0.00 5.08; C2 2.56 -1.64 6.17; H3 2.26 -2.51 5.55; H4 2.10 -1.76 7.17; H5 3.66 -1.69 6.30; N6 2.15 -0.38 5.51; C7 2.75 0.75 6.23; H8 2.34 0.85 7.26; H9 2.57 1.69 5.69; H10 3.85 0.64 6.34; C11 0.14 3.03 6.17; H12 0.48 2.69 7.17; H13 -0.36 4.01 6.31; H14 1.04 3.22 5.56; N15 -0.74 2.06 5.51; C16 -2.02 2.01 6.23; H17 -1.91 1.59 7.26; H18 -2.47 3.01 6.35; H19 -2.75 1.39 5.68; C20 -0.73 -2.76 6.23; H21 -0.42 -2.45 7.26; H22 0.17 -3.08 5.68; H23 -1.38 -3.64 6.35; N24 -1.41 -1.67 5.51; C25 -2.70 -1.39 6.17; H26 -2.57 -0.94 7.17; H27 -3.30 -0.70 5.56; H28 -3.29 -2.32 6.31; Sc(l) 2.82 -0.52 3.43; Sc(l) -1.87 -2.17 3.43; Sc(l) 0.00 0.00 2.08; Sc(l) -0.95 2.71 3.43"}, "doubts": ["Some of these results are doubtful; see the notes after them."], "notes_on_the_results": {"doubts": ["Sc(N(CH3)2)3* has a moment in r²SCAN+rVV10 that differs from rev-vdW-DF2's by over 2 μB, so that energy may include the slab's own magnetism.", "The layer alone has a moment in r²SCAN+rVV10 that differs from rev-vdW-DF2's by over 2 μB, so that energy may include the slab's own magnetism."]}, "run_times": ["a search for a fragment's layers with the learned potential PET-MAD (147 atoms): 5,693 s on 16 vCPUs (Intel Xeon).", "anneals by molecular dynamics, and relaxations with a learned potential, and not DFT (133 atoms): 142 s on one shared H100.", "relaxations with a learned potential, and not DFT, 2 runs (133 to 161 atoms): 1 to 52 s each on one shared H100.", "rev-vdW-DF2 relaxation of a slab in our DFT code, 9 runs (133 to 161 atoms): 204 to 1,437 s each on 16 vCPUs (AMD EPYC, Intel Xeon).", "rev-vdW-DF2 single point on a slab in our DFT code, with a search for lower electronic states, 4 runs (133 to 161 atoms): 81 to 1,118 s each on 16 vCPUs (Intel Xeon).", "a search for a fragment's poses with the learned potential PET-MAD (161 atoms): 3,055 s on 16 vCPUs (AMD EPYC).", "r²SCAN+rVV10 single point on a slab in our DFT code, with a search for lower electronic states, 4 runs (133 to 161 atoms): 333 to 3,587 s each on 16 vCPUs (AMD EPYC, Intel Xeon).", "optB88-vdW single point on a slab in our DFT code, with a search for lower electronic states, 2 runs (133 to 161 atoms): 54 to 245 s each on 16 vCPUs (AMD EPYC, Intel Xeon).", "RPBE single point on a slab in our DFT code, with a search for lower electronic states, 2 runs (133 to 161 atoms): 66 to 81 s each on 16 vCPUs (Intel Xeon).", "rev-vdW-DF2 force constants of an adsorbate by finite differences in our DFT code, 5 runs (161 atoms): 932 to 1,153 s each on 16 vCPUs (AMD EPYC)."]}